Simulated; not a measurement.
{"formula": "HgCdTe2", "space_group": "P-4m2", "property": "point defect", "of": {"defect": "Li on Hg's site"}, "method": {"name": "DD-RSH-CAM supercell at one k-point, with the atoms held where r²SCAN+rVV10 left them after a search in PBEsol, and corrected for its size", "program": "VASP 6.6.1, with our DFT code for the band gap and the permittivities, and pydefect 0.10.1 for the correction", "known_error": "Four deep acceptors' levels were 0.4 to 1.2 eV deeper than measured."}, "notes": ["The remaining notes are on the crystal's structure and ground state.", "The ground state's two gaps alone don't show whether spin–orbit coupling has inverted the bands.", "With spin–orbit coupling a gap in r²SCAN+rVV10 is usually too narrow, unless the bands are inverted, so it needn't be nearer the real one than the gap without."], "caution": "Some of these results are doubtful; see the notes after them.", "structure": {"cell": {"a": 4.615, "c": 6.511}, "sites": [["Hg", "1a", 0, 0, 0], ["Cd", "1c", 0.5, 0.5, 0.5], ["Te", "2g", 0, 0.5, 0.2511]], "relaxed_in": "r²SCAN+rVV10", "starting_structure": "an ordered model of a disordered alloy, made by putting other elements into a structure from the Materials Project or the Crystallography Open Database and relaxing it with the learned potential PET-OMat"}, "values": {"host_band_gap_eV": 0.96, "stable_charges": [1, 0, -1], "transition_levels": [{"charges": "+1/0", "above_valence_band_eV": 0.01, "below_conduction_band_eV": 0.95}, {"charges": "0/-1", "above_valence_band_eV": 0.02, "below_conduction_band_eV": 0.94, "kind": "shallow acceptor"}]}, "ground_state": {"method": "r²SCAN+rVV10", "program": "our DFT code", "energy_above_hull_meV_per_atom": 5, "magnetic_order": "none"}, "notes_on_the_results": {"notes": ["Charges from +1 to −1 were calculated, in a supercell of 48 atoms whose images lie 12.2 Å apart. There, at one mean-value k-point, away from Γ, VASP relaxed eight defect structures with PBEsol, and then, with r²SCAN+rVV10, the best at each charge that the defect held. A relaxation stops, often at its first step in the second functional, once it is predicted to gain under 4 meV more in the first or 8 meV in the second, and that gain is counted. One that runs out of steps may have up to 50 meV left. The size correction (after Kumagai and Oba) uses a static permittivity of 15.3 to 17.5 by axis. Across a direct gap of only 0.34 eV that permittivity may be too large, and so the correction too small.", "VASP then ran DD-RSH-CAM on three of the defect's structures and on the perfect cell, with the atoms held. Those are the states that were stable in r²SCAN or might become so, and the hybrid hasn't tested any other charge. The valence-band top is the perfect cell's highest level, moved by r²SCAN's step from its k-point to the true top, and the gap of 1.0 eV is DD-RSH-CAM's by our DFT code. These values leave out spin–orbit coupling, which narrows the ground state's gap by 0.24 eV. DD-RSH-CAM's share of exact exchange falls from 100% at short range to 9% at long range, which is the inverse of the crystal's electronic permittivity, and is half way between at 0.4 Å.", "As the Fermi level rises through the gap, the defect's charge goes from +1 to 0, then −1. (+1/0) lies 0.01 eV above the valence-band top and 0.95 eV below the conduction-band bottom. (0/−1) is shallow: no deeper state of its hole was found, and a hydrogen-like model with a calculated band mass of 0.34 free-electron masses binds it by roughly 0.016 eV.", "Counting from the valence-band top, the study from r²SCAN+rVV10's energies, in HSE06's gap of 0.7 eV, has (0/−1) shallow, about 0.016 eV from the valence-band top by a hydrogen-like model.", "At a charge of −1, it has 4 Te at 2.74 Å, where Hg had 4 Te at 2.83 Å. At a charge of +1, it has 4 Te at 2.62 to 2.76 Å, where Hg had 4 Te at 2.83 Å, and lies 0.6 Å off the site, and 2 Te atoms have moved 0.9 Å towards the defect's site.", "In DD-RSH-CAM some of the charge is in a band at a charge of 0, so that state is left out.", "These further numbers aren't settled. A state at a charge of 0 isn't counted, since some of the charge is in a band. If it is counted, then by DD-RSH-CAM's own states, at +1, 0 and −1, (0/−1) lies 0.13 eV above the valence-band top. The energy of so spread a hole depends on the cell. At its one k-point, the perfect crystal's highest filled level lies 0.11 eV below the valence-band top, and the hole gains up to 0.15 eV by exchange with itself.", "Places off the site weren't searched at a charge of −1, and so small an ion may lie lower at one. This Li has no valence electron left to give once the defect's charge is −1, so at +1 the further holes are on the host's atoms, some of which may have formed a new bond. Only the nearest neighbours are listed, so longer bonds may be left out.", "A shallow level's depth isn't the hybrid's own, since the model takes its mass and permittivity from the study in r²SCAN. The level (+1/0) lies so near the valence-band top that the charge +1 may not be stable.", "Another form of this crystal is 1 meV per atom lower, so this one may be unstable to a distortion that this supercell can't hold.", "The remaining notes are on the crystal's structure and ground state.", "In r²SCAN+rVV10, a gap as narrow as this crystal's is often half the real one, or less."]}, "run_times": {"this_property": ["Our DFT code, r²SCAN DFPT permittivity and Born charges with their ground state (4 atoms, 256 k-points, 1,372-point k-mesh for the density and further k-points of its own for the field's response): 79 s on 4 vCPUs (AMD EPYC).", "Our DFT code, RPA@r²SCAN dielectric matrix at one q-point with its ground state (4 atoms, 4 k-points, 1,245 empty bands, 150 eV screening cutoff): 13 s on 16 vCPUs (AMD EPYC).", "Our DFT code, DD-RSH-CAM single point (4 atoms, 108 k-points): 35 s on 16 vCPUs (AMD EPYC).", "Our DFT code, r²SCAN single point, 2 runs (4 atoms): 6 s (64 k-points) and 9 s (256 k-points) on 4 vCPUs (AMD EPYC).", "Our DFT code, r²SCAN single point with band energies, 4 runs (4 atoms): from 7 s (150 k-points, bands at 3 k-points) to 12 s (150 k-points, bands at 90 k-points) on 4 vCPUs (AMD EPYC), summing to 34 s.", "Our DFT code, HSE06 single point (4 atoms, 108 k-points): 16 s on 16 vCPUs (AMD EPYC).", "Our DFT code, r²SCAN DFPT Γ-point phonons, permittivity and Born charges with their ground state (4 atoms, 256 k-points, 1,372-point k-mesh for the density and further k-points of its own for the field's response): 25 s on 16 vCPUs (AMD EPYC).", "pydefect, finite-size charge corrections, 9 runs: 2 to 3 s each on 4 vCPUs (AMD EPYC), summing to 21 s.", "Its runs, timed or not, include those on the perfect crystal, and the semilocal search for the defect's structures."]}}